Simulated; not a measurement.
{"formula": "La3PuS4", "space_group": "C2/m", "property": "magnetic ground state among collinear orders", "method": {"name": "r²SCAN", "program": "dft", "known_error": "On compounds of Ce, Yb and the actinides in our tests, it told rightly whether a magnet has a net moment or is an antiferromagnet in 29 of 41, and gave moments to 30 of 43 that have no magnetic order."}, "notes": ["The moments are spins alone, and a site's is that within a sphere whose radius is about 0.4 of its atom's shortest bond.", "The values with spin–orbit coupling rest on a further run, with no atom moved and the spins started along c. All the others leave it out. A small change in an actinide's spin doesn't show that the coupling matters little.", "A partly filled 5f shell has several states in r²SCAN, and a calculation can end in one that is up to 0.1 eV per atom above the lowest, with another gap and another ranking of the magnetic orders. In our tests, r²SCAN's volumes for metals with moments on plutonium ran from 6% too small to 10% too large.", "The moments on plutonium are the spins alone, without the orbital moment, which opposes the spin and is usually as large or larger. The real moments on plutonium, and their order, may be quite different, and in many such metals they vanish. With five 5f electrons plutonium's real moment is about 1 μB at most, and with six it is zero, so a larger spin here doesn't mean a larger real moment.", "The fillings of the 5f orbitals in these states weren't compared, so some of the difference between them may not be a coupling of the spins.", "DFT can miss strong correlation in the 5f bands of plutonium, so the real states at the Fermi level may be quite different.", "r²SCAN can give a metal moments that are too large, or that the real one lacks, and can choose the wrong order."], "caution": "Some of these results are doubtful; see the notes after them.", "structure": {"cell": {"a": 13.695, "b": 4.119, "c": 7.154, "beta": 100.06}, "sites": [["La", "2a", 0, 0, 0], ["La", "4i", 0.2517, 0, 0.75], ["Pu", "2d", 0, 0.5, 0.5], ["S", "4i", 0.1204, 0, 0.3807], ["S", "4i", 0.3761, 0, 0.1321]], "relaxed_in": "r²SCAN", "starting_structure": "a guess, made by putting other elements into another crystal's structure, and relaxing or resizing it with learned potentials"}, "values": {"magnetic_order": "antiferromagnetic", "kind_of_order_is_decided_in_this_method": true, "net_moment_μB_per_formula_unit": 0.0, "site_moments_μB": {"Pu": [5.06, -5.06]}, "with_spin_orbit": {"sizes_of_spin_moments_μB": {"Pu": 4.84}}, "without_it_on_the_same_k_points": {"sizes_of_spin_moments_μB": {"Pu": 5.07}}, "list_of_orders": [{"order": "the ground state's order (spins opposed in none of the Pu–Pu pairs at 4.11 Å and all at 7.16 Å)", "energy_meV_per_magnetic_atom": -22}, {"order": "spins opposed in none of the Pu–Pu pairs at 4.11 Å and 1/3 at 7.16 Å", "energy_meV_per_magnetic_atom": -7.7}, {"order": "parallel spins", "energy_meV_per_magnetic_atom": 0}, {"order": "spins opposed in none of the Pu–Pu pairs at 4.11 Å and 2/3 at 7.16 Å", "energy_meV_per_magnetic_atom": 0.3}, {"order": "spins opposed in all of the Pu–Pu pairs at 4.11 Å and 1/3 at 7.16 Å", "energy_meV_per_magnetic_atom": 24}]}, "ground_state": {"method": "r²SCAN", "program": "dft", "energy_above_hull_meV_per_atom": 6}, "notes_on_the_results": {"notes": ["By their coarse meshes of k-points, the list's energies can be several meV off.", "Spins are parallel out to 4.12 Å, and opposed in all of the Pu–Pu pairs at 7.15 Å and in none at 8.24 Å.", "This is the lowest state found from six collinear starts. The list's distances and energies, per Pu, are from rougher runs with fewer k-points, on the structure relaxed from parallel spins. With the two compared states relaxed and with the full k-points, this state lies 23 meV per Pu below parallel spins. The list leaves out further states, from +31 up."]}}